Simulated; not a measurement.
{"material": "amorphous SiO₂/largely crystalline HfO₂ with an oxide layer of 75% Ce and 25% Al", "family": "dipole layers between amorphous silica and largely crystalline hafnia", "design": {"dopant": "Al", "codopant": "Ce", "share": 75}, "added_cations_1e14_per_cm2": {"Al": 1.81, "Ce": 5.44}, "method": "Learned potentials made this structure. NEP89 quenched the two films, and PET-MAD relaxed them, and then, with every mass set to 25 u, melted the middle of the stack at 5000 K, held it at 3200 K for 4.5 ps, cooled it to 1400 K in 9 ps and then to 100 K, and relaxed it. r²SCAN at 500 eV (PAW, Γ point, dipole correction) then relaxed it for up to 12 steps, towards 0.12 eV/Å. Atoms tagged 0 stayed where the potentials put them, and those tagged 2 moved as one body. The undoped stacks' and crystalline oxides' values were calculated beforehand in the DFT code, with the same PAW files. A threshold shift is the vacuum step of a blank, which is the same stack with a layer of HfO₂, less this stack's.", "check_against_measurements": "This method missed its check: for six elements, differences between mean shifts were 0.32 V off, where 0.25 was allowed and predicting no change gives 0.44. That supports a large change's direction, and not its size. The other quantities are unchecked. Measured with Al alone, in other stacks: +40 mV for each 10¹⁴/cm² (Suarez-Segovia et al., IEEE Electron Device Letters), and +0.12 V for 0.56 nm of its oxide (Zheng et al., IEEE Transactions on Electron Devices, 2022). No measured shift was compared for Ce.", "limits": "There is no silicon channel, gate metal or fixed charge, and the layer was put at the interface by hand. The potentials have no explicit long-range electrostatics. PET-MAD's energies favour large dipoles more than r²SCAN's do, so it probably exaggerates differences between layers. The slab's free faces can set its gap. The melt's height is fixed by an assumed volume for each oxide, which the added thickness mostly repeats.", "note": "This is one small glass. Its step scatters from glass to glass by 0.6 to 1.2 V, depending on the layer, so only the mean of many is a prediction. A state's shares are as the DFT code divides it among the atoms, and another division would give other shares.", "zero_of_the_shifts": "The blank only adds HfO₂ to HfO₂, which should shift nothing, yet its vacuum step lies 0.26 ± 0.05 V from that of the stack with no layer, for an unknown cause. So the zero of these shifts is unsure by about that much, and those from the blank were mostly more negative than the measured ones.", "threshold_shift_of_all_cells_V": {"mean": -0.369, "standard_error": 0.062, "cells": 121, "mean_from_the_stack_with_no_layer": -0.102}, "r2SCAN": {"vacuum_step_hafnia_less_silica_eV": -1.893, "slab_gap_eV": 1.488, "highest_filled_state_shares": {"O": 0.95, "Si": 0.0, "Hf": 0.04, "Ce": 0.01, "Al": 0.0}, "lowest_empty_state_shares": {"O": 0.04, "Si": 0.0, "Hf": 0.0, "Ce": 0.96, "Al": 0.0}, "threshold_shift_V": -0.051, "largest_force_left_eV_per_angstrom": 0.099, "dopants": {"Al": {"effective_coordination_number": 3.96, "oxygen_bond_angstrom": 1.785, "share_of_its_oxygens_on_Si": 0.62, "share_of_its_oxygens_on_Hf": 0.25}, "Ce": {"effective_coordination_number": 4.74, "oxygen_bond_angstrom": 2.225, "share_of_its_oxygens_on_Si": 0.3, "share_of_its_oxygens_on_Hf": 0.57}}, "Si_O_Si_bridges": 40, "oxygens_on_one_Si": 16, "O_O_bonds": 0}, "structure_from_the_learned_potentials": {"cell_angstrom": [10.5, 10.5, 29.0], "elements": "O O O O O Si Si O Si Si Si Si O O O O O O Si O O O Si O Si Si O Si Si O O O O O O Si O O O O Si O O O O Si Si Si O O O Si Si Si O O O O O O O Si O O O Si O O Si Si O O Hf Hf O Hf Hf O Hf O O O O O Hf O O O O Hf O O Hf Hf Hf Hf Hf O Hf O O Hf Hf O O O O O O O O Hf O O Hf O Hf O O O O O Hf O O Hf O O O O O Hf O O O O Hf O Hf O O O Hf O Ce Ce O O Al O O O O O Ce Al O O O O Ce O O Ce O O Ce", "tags": "11100010101011010011110001001100010111001110101101010011110111000111000021212112221112111112212111112221211122222222222121111112212221112112122211111111111111111111111", "positions_angstrom": [[7.348, 0.84, 9.631], [1.161, 8.007, 9.397], [2.316, 7.986, 13.338], [3.056, 2.138, 5.171], [9.836, 2.84, 7.464], [6.588, 8.017, 8.42], [9.284, 6.897, 11.977], [6.633, 6.939, 7.216], [2.735, 8.256, 9.189], [5.746, 5.693, 6.728], [6.051, 1.431, 10.45], [9.728, 3.36, 5.909], [9.182, 9.739, 10.375], [4.155, 10.272, 12.75], [7.892, 8.933, 8.266], [2.447, 0.455, 10.893], [4.562, 0.267, 6.338], [6.863, 2.815, 7.404], [6.355, 7.392, 11.466], [0.252, 0.309, 12.113], [6.118, 1.77, 12.046], [6.441, 7.344, 9.851], [1.737, 2.535, 6.005], [1.404, 1.349, 7.081], [3.181, 6.99, 6.584], [0.703, 6.477, 9.772], [0.522, 5.616, 8.413], [4.098, 9.515, 7.205], [4.327, 5.323, 15.746], [4.927, 0.284, 10.234], [2.936, 9.624, 8.356], [5.341, 8.984, 8.094], [10.031, 4.957, 6.034], [0.428, 6.516, 17.916], [1.696, 6.51, 6.183], [1.075, 1.261, 11.052], [3.493, 8.55, 10.638], [6.656, 9.338, 14.923], [3.284, 7.019, 8.218], [5.412, 4.876, 8.09], [3.798, 10.118, 11.166], [0.457, 1.595, 9.607], [5.121, 6.476, 11.932], [1.871, 3.975, 6.773], [3.712, 3.19, 12.406], [6.883, 3.196, 5.809], [0.19, 5.039, 14.081], [2.224, 3.086, 13.007], [3.531, 8.483, 6.082], [9.979, 3.647, 14.487], [0.426, 2.668, 5.049], [0.388, 7.251, 16.401], [5.512, 3.273, 8.204], [0.095, 1.511, 8.036], [9.752, 6.603, 10.46], [7.697, 6.728, 12.061], [1.866, 5.949, 10.772], [2.126, 2.042, 14.245], [6.562, 4.777, 5.68], [1.243, 2.678, 11.788], [2.862, 4.967, 16.396], [8.432, 10.253, 9.044], [9.449, 0.382, 7.938], [4.343, 6.039, 6.004], [8.344, 2.953, 5.201], [9.406, 9.883, 11.97], [5.599, 2.813, 9.728], [6.268, 8.915, 11.981], [0.892, 5.282, 6.874], [4.426, 1.811, 5.962], [4.299, 2.592, 7.385], [5.72, 2.302, 5.114], [7.444, 1.58, 23.521], [0.485, 2.605, 19.809], [2.191, 0.436, 23.94], [0.401, 7.868, 19.799], [3.943, 1.587, 23.521], [5.636, 9.211, 20.236], [7.455, 2.465, 19.826], [2.188, 5.69, 23.948], [0.44, 2.84, 21.942], [9.191, 8.13, 23.89], [7.431, 3.847, 18.367], [1.7, 4.59, 13.505], [3.947, 2.5, 19.896], [5.695, 0.436, 23.944], [9.241, 6.684, 19.926], [5.732, 6.687, 20.104], [6.27, 2.47, 14.505], [6.335, 10.381, 13.288], [2.179, 1.386, 20.162], [0.438, 5.365, 22.134], [3.938, 6.84, 23.518], [2.22, 10.482, 18.696], [9.191, 9.498, 22.412], [5.704, 5.149, 18.676], [7.465, 7.837, 19.76], [3.972, 3.87, 18.497], [9.177, 5.139, 18.556], [9.099, 1.803, 16.452], [9.188, 5.688, 23.951], [0.44, 1.583, 23.521], [5.692, 9.501, 22.416], [5.738, 3.91, 20.324], [5.69, 5.692, 23.948], [2.282, 9.203, 20.286], [4.532, 6.984, 15.697], [0.43, 6.112, 15.245], [7.443, 0.115, 22.123], [5.69, 2.878, 23.896], [9.191, 2.875, 23.904], [2.19, 9.504, 22.412], [2.187, 8.131, 23.884], [0.44, 8.091, 21.931], [7.441, 6.837, 23.52], [0.44, 0.118, 22.126], [9.19, 4.247, 22.429], [7.45, 2.838, 21.942], [5.687, 8.132, 23.89], [0.778, 1.332, 18.097], [3.941, 8.092, 21.932], [9.236, 3.933, 20.257], [2.33, 5.134, 18.43], [2.169, 3.957, 20.264], [3.935, 1.056, 18.303], [5.639, 10.462, 18.646], [0.548, 9.278, 18.382], [7.445, 8.087, 21.934], [3.94, 5.364, 22.135], [0.53, 3.944, 18.255], [3.944, 0.118, 22.128], [5.69, 4.252, 22.426], [2.192, 2.878, 23.896], [8.241, 0.083, 12.801], [3.684, 9.754, 15.573], [3.877, 8.982, 18.13], [0.439, 6.839, 23.518], [9.496, 8.097, 16.322], [3.937, 7.726, 19.837], [9.189, 0.431, 23.942], [9.104, 9.185, 20.18], [7.442, 5.364, 22.134], [2.188, 4.251, 22.425], [3.942, 2.84, 21.939], [2.182, 10.041, 14.268], [7.279, 7.529, 15.907], [7.441, 5.894, 14.875], [9.73, 8.377, 12.503], [5.16, 3.2, 13.371], [0.751, 0.275, 15.633], [9.064, 4.77, 16.617], [9.947, 5.764, 12.879], [9.247, 1.445, 19.738], [7.166, 9.042, 18.085], [0.552, 2.36, 16.011], [3.539, 8.23, 16.469], [5.622, 4.786, 16.617], [1.8, 8.045, 16.266], [2.111, 6.68, 19.877], [5.69, 1.374, 20.141], [3.116, 6.373, 12.488], [7.193, 1.133, 18.177], [4.024, 6.386, 18.3], [7.624, 3.678, 15.747], [4.554, 4.714, 14.241], [7.417, 6.406, 18.189], [9.18, 0.026, 17.958]]}, "structure_after_r2SCAN": {"cell_angstrom": [10.5, 10.5, 29.0], "elements": "O O O O O Si Si O Si Si Si Si O O O O O O Si O O O Si O Si Si O Si Si O O O O O O Si O O O O Si O O O O Si Si Si O O O Si Si Si O O O O O O O Si O O O Si O O Si Si O O Hf Hf O Hf Hf O Hf O O O O O Hf O O O O Hf O O Hf Hf Hf Hf Hf O Hf O O Hf Hf O O O O O O O O Hf O O Hf O Hf O O O O O Hf O O Hf O O O O O Hf O O O O Hf O Hf O O O Hf O Ce Ce O O Al O O O O O Ce Al O O O O Ce O O Ce O O Ce", "tags": "11100010101011010011110001001100010111001110101101010011110111000111000021212112221112111112212111112221211122222222222121111112212221112112122211111111111111111111111", "positions_angstrom": [[7.401, 0.857, 9.596], [1.234, 7.959, 9.525], [2.437, 7.603, 13.282], [3.056, 2.138, 5.171], [9.836, 2.84, 7.464], [6.588, 8.017, 8.42], [9.312, 6.678, 11.975], [6.633, 6.939, 7.216], [2.785, 8.251, 9.204], [5.746, 5.693, 6.728], [6.112, 1.414, 10.414], [9.728, 3.36, 5.909], [9.098, 9.639, 10.41], [4.283, 10.124, 12.782], [7.892, 8.933, 8.266], [2.501, 0.251, 10.986], [4.562, 0.267, 6.338], [6.863, 2.815, 7.404], [6.411, 7.242, 11.459], [0.28, 0.042, 12.075], [6.27, 1.763, 11.984], [6.491, 7.309, 9.845], [1.737, 2.535, 6.005], [1.404, 1.349, 7.081], [3.181, 6.99, 6.584], [0.746, 6.415, 9.786], [0.522, 5.616, 8.413], [4.098, 9.515, 7.205], [4.55, 4.676, 15.633], [5.007, 0.239, 10.272], [2.936, 9.624, 8.356], [5.341, 8.984, 8.094], [10.031, 4.957, 6.034], [0.466, 5.822, 17.817], [1.696, 6.51, 6.183], [1.097, 1.021, 11.035], [3.634, 8.471, 10.604], [6.786, 8.836, 14.996], [3.284, 7.019, 8.218], [5.412, 4.876, 8.09], [3.924, 10.005, 11.191], [0.52, 1.444, 9.598], [5.17, 6.293, 11.878], [1.871, 3.975, 6.773], [3.733, 2.714, 12.41], [6.883, 3.196, 5.809], [0.187, 4.589, 13.937], [2.256, 2.714, 13.004], [3.531, 8.483, 6.082], [10.007, 3.15, 14.195], [0.426, 2.668, 5.049], [0.5, 6.642, 16.367], [5.512, 3.273, 8.204], [0.095, 1.511, 8.036], [9.786, 6.504, 10.452], [7.723, 6.486, 12.053], [1.882, 5.758, 10.738], [2.113, 1.654, 14.227], [6.562, 4.777, 5.68], [1.226, 2.42, 11.803], [3.092, 4.271, 16.26], [8.449, 10.23, 9.047], [9.449, 0.382, 7.938], [4.343, 6.039, 6.004], [8.344, 2.953, 5.201], [9.385, 9.688, 11.998], [5.584, 2.782, 9.718], [6.34, 8.717, 12.073], [0.892, 5.282, 6.874], [4.426, 1.811, 5.962], [4.299, 2.592, 7.385], [5.72, 2.302, 5.114], [7.684, 0.664, 23.385], [0.734, 1.761, 19.655], [2.431, -0.48, 23.804], [0.595, 7.047, 19.672], [4.183, 0.671, 23.385], [5.859, 8.346, 20.095], [7.7, 1.593, 19.67], [2.428, 4.774, 23.812], [0.68, 1.924, 21.806], [9.431, 7.214, 23.754], [7.64, 3.01, 18.217], [1.771, 4.237, 13.475], [4.193, 1.65, 19.752], [5.935, -0.48, 23.808], [9.463, 5.801, 19.884], [5.996, 5.832, 19.992], [6.166, 1.586, 14.463], [6.42, 10.11, 13.525], [2.399, 0.526, 20.024], [0.678, 4.449, 21.998], [4.178, 5.924, 23.382], [2.438, 9.683, 18.537], [9.431, 8.582, 22.276], [5.954, 4.323, 18.586], [7.714, 6.98, 19.64], [4.228, 3.03, 18.341], [9.4, 4.31, 18.455], [9.132, 1.13, 16.213], [9.428, 4.772, 23.815], [0.68, 0.667, 23.385], [5.932, 8.585, 22.28], [5.97, 3.026, 20.186], [5.93, 4.776, 23.812], [2.523, 8.35, 20.125], [4.705, 6.346, 15.592], [0.403, 5.518, 15.22], [7.683, -0.801, 21.987], [5.93, 1.962, 23.76], [9.431, 1.959, 23.768], [2.43, 8.588, 22.276], [2.427, 7.215, 23.748], [0.68, 7.175, 21.795], [7.681, 5.921, 23.384], [0.68, -0.798, 21.99], [9.43, 3.331, 22.293], [7.69, 1.922, 21.806], [5.927, 7.216, 23.754], [1.032, 0.592, 17.895], [4.181, 7.176, 21.796], [9.465, 3.051, 20.108], [2.622, 4.303, 18.311], [2.445, 3.082, 20.127], [4.178, 0.233, 18.192], [5.87, 9.62, 18.517], [0.73, 8.535, 18.297], [7.685, 7.171, 21.798], [4.18, 4.448, 21.999], [0.8, 3.193, 18.156], [4.184, -0.798, 21.992], [5.93, 3.336, 22.29], [2.432, 1.961, 23.76], [8.294, -0.113, 12.938], [3.709, 9.191, 15.488], [4.104, 8.171, 17.971], [0.679, 5.923, 23.382], [9.653, 7.588, 16.295], [4.165, 6.904, 19.694], [9.429, -0.485, 23.806], [9.323, 8.306, 20.064], [7.682, 4.448, 21.998], [2.428, 3.334, 22.289], [4.182, 1.924, 21.803], [2.254, 9.647, 14.114], [7.411, 6.929, 15.838], [7.754, 5.201, 14.943], [9.71, 8.169, 12.524], [5.264, 2.586, 13.256], [0.784, -0.276, 15.463], [9.419, 3.742, 16.53], [10.028, 5.511, 12.811], [9.508, 0.59, 19.523], [7.356, 8.181, 17.938], [0.541, 1.885, 15.899], [3.667, 7.617, 16.27], [5.833, 4.111, 16.505], [1.95, 7.33, 16.24], [2.317, 5.843, 19.688], [5.943, 0.506, 20.012], [3.201, 5.976, 12.4], [7.442, 0.267, 18.047], [4.3, 5.544, 18.22], [7.743, 3.007, 15.621], [4.881, 4.124, 14.137], [7.701, 5.566, 18.046], [9.438, -0.754, 17.669]]}, "run_times": ["melt and quench of 2 cells with the learned potential PET-MAD, 64 runs (167 atoms): 2,063 to 5,557 s each on 4 vCPUs (AMD EPYC, Intel Xeon).", "r²SCAN relaxation, 128 runs (167 atoms): 404 to 10,695 s each on 16 vCPUs (AMD EPYC, Intel Xeon).", "HSE06 single point, 3 runs (167 atoms): 471 to 1,102 s each on 16 vCPUs (AMD EPYC, Intel Xeon)."]}